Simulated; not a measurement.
{"formula": "Ca2CuRh3O8", "space_group": "Cm", "property": "orbital make-up of the electronic states", "method": {"name": "r²SCAN+U (U = 3 eV on Cu), with Löwdin's projections of the states", "program": "our DFT code", "known_error": "In our tests on eleven compounds of Cr to Ni, VASP's U, which acts on other orbitals than our DFT code's, gave the d states 1 to 9 points more of the valence edge, in one made the lowest empty state another band's, and moved the d states' centre up by up to 0.4 eV and the anion's p down by up to 0.6 in the five where those were compared, while another choice of orbitals often changes a share by 10 to 60% of itself."}, "notes": ["Our DFT code projects the states on free atoms' orbitals, made orthogonal by Löwdin's method, and our own script averages over energy, so counts and shares are approximate.", "A shell's centre is the mean energy of the middle 80% of its filled states, over all its element's atoms, and its marks are the means around their 10% and 90% points. Its count includes its share of the bonds, so a formally empty shell has one too.", "What a shell has below the lowest energy that is counted, as in the 2s bands of N, O and F, is left out, so its count can be short.", "Energies are from the valence-band top, and states are counted down to −12 eV. A shell may have gaps between its marks, so its centre is a mean and needn't be a level. Weight in a distant band can pull a mark far out, and the centre too.", "The U lowers the filled states of the shell that it acts on and raises the empty ones, so these figures depend on its size.", "The shares of the highest filled and the lowest empty state are means over any states that are degenerate with them. Those within 0.3 eV can differ, since a flatter band nearby can outweigh that state.", "The rest of the states lies in shells that aren't named, such as most elements' outer s, or in no orbital, as between the atoms. Most metals' empty p shells aren't projected on, so their neighbours' counts and shares take in part of that weight.", "The empty d shell of Ca is projected on for the shares, and not for the counts.", "The d shell of Ca is wide enough to take in part of the neighbours' states, so its weight in the filled states can be too high.", "The remaining notes are on the crystal's structure and ground state.", "r²SCAN+U can choose the wrong magnetic order, or give one to a crystal that really has none.", "Where Cu is beyond divalent, the gap and the moments can be false: r²SCAN with a U gave both to LaCuO₃, whose films are paramagnetic metals (Wang et al., arXiv:2504.07369, 2025).", "With a U, an order of the d orbitals can distort a crystal far more than it really does."], "caution": "The crystal's structure or ground state is in some doubt; see the notes after the results.", "values": {"filled_shells": {"Cu 3d": {"electrons_per_atom": 9.4, "centre_eV": -3.48, "lower_mark_eV": -5.7, "upper_mark_eV": -1.9}, "Rh 4d": {"electrons_per_atom": 7.2, "centre_eV": -2.65, "lower_mark_eV": -6.1, "upper_mark_eV": -0.4}, "O 2p": {"electrons_per_atom": 5.0, "centre_eV": -4.04, "lower_mark_eV": -6.2, "upper_mark_eV": -1.2}}, "shares_within_0.3_eV_of_the_valence_band_top_percent": {"Rh 4d": 59, "O 2p": 35, "Cu 3d": 2, "Ca 3d": 1, "the rest": 3}, "shares_within_0.3_eV_of_the_conduction_band_bottom_percent": {"Rh 4d": 59, "O 2p": 33, "Cu 3d": 2, "Ca 3d": 2, "the rest": 4}, "shares_of_the_highest_filled_state_percent": {"Rh 4d": 60, "O 2p": 37, "Ca 3d": 1, "Cu 3d": 1, "the rest": 2}, "shares_of_the_lowest_empty_state_percent": {"Rh 4d": 62, "O 2p": 30, "Ca 3d": 2, "Cu 3d": 1, "the rest": 6}}, "structure": {"cell": {"a": 10.454, "b": 6.303, "c": 6.612, "beta": 125.64}, "sites": [["Ca", "2a", 0, 0, 0], ["Ca", "2a", 0.3681, 0, 0.1065], ["Cu", "2a", 0.56, 0, 0.7109], ["Rh", "2a", 0.0023, 0, 0.4949], ["Rh", "4b", 0.2531, 0.2516, 0.4992], ["O", "2a", 0.2435, 0, 0.6906], ["O", "2a", 0.2655, 0, 0.3184], ["O", "2a", 0.7373, 0, 0.6845], ["O", "2a", 0.7635, 0, 0.3102], ["O", "4b", 0.0193, 0.22, 0.295], ["O", "4b", 0.4964, 0.2813, 0.7118]], "relaxed_in": "r²SCAN+U (U = 3 eV on Cu)", "starting_structure": "a calculated one from the Alexandria database"}, "ground_state": {"method": "r²SCAN+U", "program": "our DFT code", "energy_above_hull_meV_per_atom": 69, "magnetic_order": "antiferromagnetic"}, "notes_on_the_results": {"notes": ["The remaining notes are on the crystal's structure and ground state.", "The crystal's relaxation began in space group R3m with 14 atoms in the primitive cell, and didn't keep that symmetry.", "The electrons with a U may settle in several states, and this is the lowest that a search found in this cell.", "The crystal has moments on Rh, which has no U, and in our tests on such compounds so narrow a gap in r²SCAN+U was typically a seventh of HSE06's.", "The ground state leaves out spin–orbit coupling, which is strong on Rh, and can change or remove the moments, and with them the order and any gap."]}, "run_times": {"this_property": ["Our DFT code, r²SCAN+U single point with density of states, 2 runs (28 atoms, 108 k-points, 726-point k-mesh for the density of states, spin-polarised): 5.6 to 15 min each on 16 vCPUs (AMD EPYC).", "Of these, the runs added for the analysis of the shells (methods run: r²SCAN+U) used 90 vCPU-minutes.", "Of these, the runs added for the analysis of the band edges (methods run: r²SCAN+U) used 4.0 vCPU-hours.", "A calculation may also rest on runs that weren't added for it."]}}